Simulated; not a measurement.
{"formula": "Mn2Fe4Al2C", "space_group": "P4/mmm", "property": "magnetic ground state among collinear orders", "method": {"name": "r²SCAN", "program": "dft", "known_error": "On metals of V to Ni other than oxides and halides in our tests, it told rightly whether a magnet has a net moment or is an antiferromagnet in 82 of 96, made strong magnets' net moments 14% too large on average, and gave moments to 13 of 22 that have no magnetic order. Its competing phases and elements may have used any of our builds. Put on one zero, their energies agreed within 0.13 meV per atom in nine of ten, but about one magnetic run in fifty ended in another state."}, "notes": ["The moments are spins alone, and a site's is that within a sphere whose radius is about 0.4 of its atom's shortest bond.", "A label such as Fe1 counts that element's sites, in the structure's order.", "Moments that are too large can reverse the polarisation's sign, as they do in iron.", "r²SCAN puts the magnetic metals Cr, Fe and Co too low in energy beside many of their compounds, so one that has been made can seem unstable, most of all where that element is among its competing phases.", "In our tests r²SCAN made most magnetic metals' net moments too large, a few by over half. A weak moment can be several times too large, and even a large one may not be real."], "caution": "Some of these results are doubtful; see the notes after them.", "structure": {"cell": {"a": 3.992, "c": 6.73}, "sites": [["Mn", "2e", 0, 0.5, 0.5], ["Fe", "2f", 0, 0.5, 0], ["Fe", "2g", 0, 0, 0.2162], ["Al", "2h", 0.5, 0.5, 0.2326], ["C", "1b", 0, 0, 0.5]], "relaxed_in": "r²SCAN", "starting_structure": "a calculated one, made by putting other elements into a structure from the Materials Project or the Crystallography Open Database and relaxing it with the learned potential PET-OMat"}, "values": {"magnetic_order": "ferromagnetic", "kind_of_order_is_decided_in_this_method": true, "net_moment_μB_per_formula_unit": 15.62, "magnetisation_T": 1.7, "site_moments_μB": {"Mn": 2.78, "Fe1": 2.7, "Fe2": 2.37, "Al": -0.15, "C": -0.23}, "spin_polarisation_at_fermi_level_percent": -37, "list_of_orders": [{"order": "parallel spins", "energy_meV_per_magnetic_atom": 0}, {"order": "Fe opposed to Mn (spins opposed in none of the Fe1–Fe2 pairs at 2.47 Å, all of the Fe2–Mn pairs at 2.76 Å and none of the Mn–Mn pairs at 2.81 Å)", "energy_meV_per_magnetic_atom": 51}, {"order": "spins opposed in none of the Fe1–Fe2 pairs at 2.47 Å, half of the Fe2–Mn pairs at 2.76 Å and none of the Mn–Mn pairs at 2.81 Å", "energy_meV_per_magnetic_atom": 54}, {"order": "spins opposed in all of the Fe1–Fe2 pairs at 2.47 Å, none of the Fe2–Mn pairs at 2.76 Å and none of the Mn–Mn pairs at 2.81 Å", "energy_meV_per_magnetic_atom": 239}]}, "ground_state": {"method": "r²SCAN", "program": "dft", "energy_above_hull_meV_per_atom": 41}, "notes_on_the_results": {"notes": ["By their coarse meshes of k-points, the list's energies can be several meV off.", "The polarisation is averaged over about 0.1 eV, and is negative since it favours the minority spin.", "This is the lowest state found from 26 collinear starts. The list's distances and energies, per Mn or Fe atom, are from rougher runs with fewer k-points, on the structure relaxed from parallel spins. With the two compared states relaxed and with the full k-points, the best other state lies 41 meV per Mn or Fe atom higher. The list leaves out further states, from +79 up."]}}